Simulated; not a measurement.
{"formula": "Zn3FeO4", "space_group": "Amm2", "property": "magnetic moments under pressure", "method": {"name": "r²SCAN+U (U = 2.5 eV on Fe), from cells of slightly less and more volume with the shape and atoms relaxed, at 0 K", "program": "dft", "known_error": "In our tests of r²SCAN on three strongly magnetic metals, the net moment's fall with pressure was within 12% of the measured one in two of them, but three times too small in YFe₂, and in 29 crystals whose d ln m/d ln V was 1 or more, another meta-GGA found no magnetic order in half, and typically differed by a factor of two in the rest."}, "notes": ["The remaining notes are on the crystal's structure and ground state.", "r²SCAN+U can choose the wrong magnetic order, or give one to a crystal that really has none."], "caution": "The crystal's structure or ground state is in some doubt; see the notes after the results.", "structure": {"cell": {"a": 3.194, "b": 6.396, "c": 9.383}, "sites": [["Zn", "2a", 0, 0, 0], ["Zn", "4e", 0.5, 0.2541, 0.246], ["Fe", "2a", 0, 0, 0.4916], ["O", "2b", 0.5, 0, 0.3626], ["O", "2b", 0.5, 0, 0.8745], ["O", "4d", 0, 0.251, 0.1234]], "relaxed_in": "r²SCAN+U (U = 2.5 eV on Fe)", "starting_structure": "a calculated one from the Alexandria database"}, "values": {"log_moment_slope_with_log_volume": 0.09, "hydrostatic_bulk_modulus_GPa": 144}, "ground_state": {"method": "r²SCAN+U", "program": "dft", "energy_above_hull_meV_per_atom": 35, "magnetic_order": "antiferromagnetic"}, "notes_on_the_results": {"notes": ["With 2% less and more volume (steps of 0.02 in ln V), and the shape and atoms relaxed, in the same magnetic order, the pressure changes by +2.99 and −2.76 GPa, which is a bulk modulus of 144 GPa. Each 1% of volume changes a by 0.41%, b by 0.41% and c by 0.18%.", "The integral of the spin density's size, which is 0.49 μB per atom, changes by −0.18% when squeezed and by +0.17% when stretched, so d ln m/d ln V is 0.09.", "The remaining notes are on the crystal's structure and ground state.", "The lowest calculated mixture of competing phases rests on the fitted energy of Fe, with which that metal's compounds are usually off by 0.1 eV for each of its atoms, and seldom by over 0.3. Alloys and other metal-rich compounds of Fe are left out in r²SCAN+U, and one of them might lower the mixture.", "The crystal comes out as a metal with its U, which suits insulators: a U favours moments, and an order of charges or orbitals that would open a gap can be missed."]}, "run_times": {"this_property": ["r²SCAN+U relaxation in a fixed cell, 6 runs (16 atoms, 480 k-points, spin-polarised): from 36 s (2 steps) to 78 s (3 steps) on 16 vCPUs (Intel Xeon), summing to 5.9 min."]}}